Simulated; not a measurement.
{"formula": "YbAl2Si2", "space_group": "P-3m1", "property": "optical response and colour of a metal", "method": {"name": "r²SCAN", "program": "dft", "known_error": "In our tests on 21 metals, its reflectance near 633 nm missed the measured one by 4 percentage points in the median, but by 19 to 28 in copper, TiN and AuAl₂, and in an earlier test by 38 in VN."}, "notes": ["The spectrum is that of independent particles, without local fields or spin–orbit coupling. The free electrons' damping isn't calculated, but taken as 0.1 eV. The transitions between bands are smeared by 0.1 eV, and their lifetimes, which would smooth peaks and dips, are left out.", "A reflectance is a flat surface's at normal incidence, and the colour is that of its mirror reflection in daylight. They and ε are means over polarisations. The film is free-standing and has that mean ε, and the sunlight is AM1.5G. The sphere is far smaller than the wavelength, and a value for a range is a mean over photon energy.", "Correlation, which makes the electrons of a narrow f band heavier, is left out, so the real plasma energies are probably lower. r²SCAN misplaces the f levels of Yb, so the transitions from or to them are unreliable.", "The lowest plasmon is taken as the first energy at which ε₁ rises through zero with an ε₂ under 2, or under 5 if that zero is sharp. The strongest peak of energy loss can lie far higher. Over 8 eV ε₁ often grazes zero, so the plasmon can be many eV wide, and another zero could have counted. Its energy hasn't been tested against measurement.", "The remaining notes are on the crystal's structure and ground state.", "r²SCAN binds trivalent Yb too weakly, by about 0.6 eV for each Yb atom beyond its usual error, and divalent YbCl₂ by 0.4, in our tests against measurement. It also puts Yb's filled 4f levels too high, which narrows the gap of a compound of divalent Yb or closes it."], "caution": "The crystal's structure or ground state is in some doubt; see the notes after the results.", "values": {"unscreened_plasma_energy_of_free_electrons_eV": 2.99, "least_unscreened_plasma_energy_over_polarisations_eV": 2.09, "polarisation_of_plasmon_and_onset": "across c", "lowest_plasmon_eV": 15.45, "interband_onset_eV": null, "reflectance_percent": {"450 nm": 48, "550 nm": 40, "633 nm": 41, "650 nm": 41}, "permittivity_at_633_nm": {"ε1": 12, "ε2": 13}, "interband_ε2": {"0.5 eV": 21, "0.75 eV": 15, "1 eV": 11, "1.25 eV": 9.7, "1.5 eV": 11, "2 eV": 13, "3 eV": 23, "5 eV": 12}, "colour_CIELAB": {"L*": 70, "a*": 3, "b*": -7, "C*": 8}, "sunlight_absorbed_by_an_opaque_piece_percent": 56, "daylight_through_a_10_nm_film_percent": 32, "width_of_hyperbolic_range_eV": 0.0, "absorption_of_a_small_sphere_in_water_um2_per_um3": {"400 to 700 nm": 7.4, "700 to 1350 nm": 5.9}, "mean_interband_ε2_from_800_to_2500_nm": 12}, "structure": {"cell": {"a": 4.14, "c": 6.768}, "sites": [["Yb", "1a", 0, 0, 0], ["Al", "2d", "1/3", "2/3", 0.3641], ["Si", "2d", "1/3", "2/3", 0.7431]], "relaxed_in": "r²SCAN", "starting_structure": "a calculated one from the Materials Project"}, "ground_state": {"method": "r²SCAN", "program": "dft", "energy_above_hull_meV_per_atom": 0, "magnetic_order": "none"}, "notes_on_the_results": {"notes": ["The free electrons' plasma energy is 2.99 eV (3.4 across c and 2.1 along c). The plasmon is given for light polarised across c, where the crystal conducts best. That polarisation's ε₁ first rises through zero at 1.05 eV, but with an ε₂ of 11 that is too damped to count as a plasmon. The lowest zero that is sharp, or has little loss, is the plasmon at 15.45 eV.", "Up to 8 eV, the mean ε₂ of the transitions between bands has a local peak of 24 at 3.1 eV. For light polarised across c, the ε₂ of the transitions between bands is already over 1 at 0.3 eV, the lowest energy that is looked at, so no onset is given. A clear window, in which it stays under 1 just above the plasmon, is looked for only where the plasmon lies under 5 eV.", "At 633 nm, by axis, ε is 11 + 9.7i across c and 15 + 19i along c. Depending on the polarisation, it reflects 37% across c and 48% along c, a contrast of 11 points.", "Between 0.5 and 5 eV, a small sphere of it in water absorbs with its most prominent peak at 1.08 eV, where its cross-section for each volume is 6.8 μm² per μm³ and ε is 0.79 + 11i for the polarisation that absorbs most. By 5 eV that cross-section has risen further, to 37. The sphere's plasmon needs ε₁ near −3.5 and a small ε₂.", "From 0.43 eV to 1.05 eV, ε₁ is negative for one polarisation and positive for another, and that is the widest of several such stretches. But to count as hyperbolic it has to be larger in size than ε₂ in both, and no such range is 0.05 eV wide. Within that stretch it comes nearest at 0.53 eV, where ε is −30 + 33i across c and 9.0 + 9.5i along c.", "The remaining notes are on the crystal's structure and ground state.", "Spin–orbit coupling takes the ground state's density of states at the Fermi level from 0.39 to 1.83 per eV per atom. So large a change may come from a sharp peak, and is then unreliable."]}, "run_times": {"this_property": ["r²SCAN single point with independent-particle optics (5 atoms, 756 k-points, 35 empty bands): 6.8 min on 4 vCPUs (AMD EPYC)."]}}